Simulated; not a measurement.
{"property": "capture of carriers at a defect's level", "host": "Hf₀.₅Zr₀.₅O₂ in hafnia's polar orthorhombic form, with Hf and Zr in alternate (001) planes", "formula": "HfZrO4", "space_group": "Pc", "defect": "Sr on a site of Hf next to a vacancy of O", "symbol": "Sr_Hf–v_O", "level": "(-2/-3)", "lies_on": "site 2 of O's 4 kinds (2 Hf and 1 Zr at a mean 2.11 Å in the crystal)", "series": ["Capture at the levels of Sr_Hf–v_O in Hf₀.₅Zr₀.₅O₂ in hafnia's polar orthorhombic form, with Hf and Zr in alternate (001) planes", "Capture at the (-2/-3) level of Sr_Hf in Hf₀.₅Zr₀.₅O₂ in hafnia's polar orthorhombic form, with Hf and Zr in alternate (001) planes, alone and with a neighbouring defect", "Capture at the (-2/-3) level of v_O in Hf₀.₅Zr₀.₅O₂ in hafnia's polar orthorhombic form, with Hf and Zr in alternate (001) planes, alone and with a neighbouring defect"], "method": "Every value is calculated by DFT, and not measured, in our plane-wave PAW DFT code. Each is under its method's name: the screened hybrid HSE06; DD-r²SCAN, which is r²SCAN with a share of 1/ε∞ = 0.205 of unscreened exact exchange; the middle-range hybrid HISS; or plain r²SCAN, whose gap is too narrow. The cell has 144 sites, on r²SCAN's lattice, with one mean-value k-point and smooth cutoffs centred on 510 eV (HSE06 and HISS) and 540 eV (DD-r²SCAN and r²SCAN). Each charge's start came from a search of many sites, shapes and spins in r²SCAN and HSE06, on an earlier build. HSE06 relaxed those starts. To find two states that a downhill path joins, one charge's structure is then given the other charge and relaxed. Each method relaxed both states at those spins, and followed each along the line through the minima, with closed shells kept unpolarised. Lower electronic states were searched for at both minima's structures, and not at the other points. The points take a looser SCF tolerance than the default, which moved a test's energy by under 0.2 meV. Where the carrier leaves its orbital on the defect, the difference of the two curves is extended as a straight line. Levels have Kumagai and Oba's correction (Phys. Rev. B 89, 195205), and count from that method's own band edges. The ions beyond the cell are added, as a second vibration that a point charge displaces, to the relaxation energies, Huang–Rhys factors, light, barriers and cross-sections. Cross-sections follow Alkauskas, Yan and Van de Walle (Phys. Rev. B 90, 075202), on each method's anharmonic curves. All take HSE06's electron–phonon coupling with the bands within 26 meV of the edge, uncorrected for the cell's charge, and a point charge's Sommerfeld factor at HSE06's harmonic mean mass. That analysis is by our own code. There is no spin–orbit coupling, dispersion term, vibrational entropy or narrowing of the gap by vibrations.", "lab_check": {"result": "This kind missed most of the marks that were set before it was compared with measurements. Only its levels passed. The figures are HSE06's, mostly for Si, Ge and GaN, and no gate oxide or silicon nitride was checked.", "levels": "Passed in HSE06 and DD-r²SCAN, and missed in the other two. 55 of 57 were found, and missed by 0.13 eV on average (10% of the gap), and by up to 0.67. DD-r²SCAN's missed by 0.13, HISS's by 0.18 and r²SCAN's by 0.28. Differences within a host missed by 0.14 eV, which is 90% of their mean size, though those over 0.2 eV had the right sign in 93% of pairs. The only three in oxides (Ga₂O₃ and ZnO) were all about 0.4 eV too shallow (34 to 71% of their depth). HSE06's gaps of GaN and AlN are 8% too narrow, and the other hybrids' 5 to 16% too wide. Oxides' gaps may be further off.", "relaxation_energies": "Missed. 20 were too large by 0.17 eV on average (53% of the measured mean), as an offset and not a factor, and the other hybrids' were larger still. In GaN about 0.07 eV of that comes from how the measured ones are defined. Changes within a host were good to 28%, and those over 0.1 eV had the right sign in 96% of pairs. Ten phonon energies were 37% too low, largely as they leave out the ions beyond the cell.", "light": "Missed. All 16 energies were too low, by 0.45 eV on average (17%; DD-r²SCAN's missed by 12% and HISS's by 11%) and by up to 1.3 in ZnO, though changes over 0.2 eV within a host all had the right sign. Ten widths in GaN were within 11% on average, but their order was unreliable.", "cross_sections": "Missed badly. 30 of 44 got a value. The 16 that release under three times their relaxation energy were off by a median factor of 10, and by up to 10⁵. The other 14 were off by a median factor of about 6,000, and by up to 10¹⁰ or more, nearly all too low, as were all 7 at attractive centres.", "barriers": "Missed. The cross-sections' own had a value for only 11, which missed by 0.02 eV on average, or as much as their size. Of the 16 classical barriers on the curves, 8 were under 0.1 eV, and the rest were 0.12 to 2.3 eV. So a high barrier or a small cross-section here doesn't show that the real capture is slow."}, "known_error": "A random sample, of 69 levels of 25 defects, was repeated in HSE06 in a cell about twice as large, at one k-point. In gaps over 2 eV the levels moved by 0.3% of the gap on average, the relaxation energies by 1.5% of their mean and the barriers by 5% of theirs. In narrower gaps those were 1.3%, 7% and 27%, the last mostly in a few cases. Cross-sections typically moved under twofold, but at worst by over 10⁵ (in Ge). By the later, fuller set of those repeats, about one in nine distances between the minima, and one in seven Huang–Rhys factors, moved by 10% or more. Searching 26 crossings in all coordinates changed their barriers by about 20% of their mean, and lowered 5 by over 0.1 eV. In a small cell, VASP's HSE06 repeated 172 sums of the two relaxation energies to 0.3% of their mean in the wider gaps, and to 0.5% in the narrower. In one more it ended in another electronic state, and was 55% higher. A barrier that rests on an extended curve is rough. Searching 61 defects again, with three times the random moves, found a lower state at 7 of their 183 stable charges (4%).", "definitions": "Q is the mass-weighted distance along the straight line from the higher charge's minimum (x = 0) to the lower's (x = 1). A charge's relaxation energy is its energy at the other's structure above its own minimum. Its phonon energy is from the cell's curvature along Q about that minimum, and its Huang–Rhys factor counts the phonons in its relaxation. A barrier on the curves is the least classical energy at which the two states meet, with the carrier at its band's edge. Tunnelling or a crossing off the line can make a real activation energy far lower, and a repulsive centre's field adds to it. Marcus's is (released − λ)²/4λ, for the mean relaxation energy λ, where the two are within twofold. A capture is inverted if it releases more than the final charge's relaxation energy. Light's energies are vertical ones, between the level and that band's edge. They're given where they lie in the gap and both charges keep the carrier on the defect, and don't show that it glows. A width is at half height, for a Gaussian. It takes one vibration along the line for all those in the cell, and so is narrower than they would give wherever soft and stiff ones both take part. A cross-section is for direct capture by many phonons alone, into one final structure, and is the coefficient over √(3kT/m), with the density-of-states mass. It leaves out capture through excited or hydrogen-like states, other vibrations, Auger capture and light, so a real one can be far larger. The carrier is taken to be in its band, though many oxides trap holes by themselves. A host's atom between the sites, with an empty site beside it, has sometimes just swung aside by about 1 Å, with its bonds whole. A small v is a vacancy.", "notes_with_values_in_HSE06_unless_they_name_another_method": ["In this host HSE06 traps a hole with no defect, about 0.35 eV from its band's edge. So a defect binds one only by as much as its level is deeper than that.", "Some of these results are doubtful; see the notes after them."], "band_gap_eV": {"HSE06": 5.62, "DD-r²SCAN": 6.33, "HISS": 6.49, "r²SCAN": 4.47}, "level_above_valence_band_eV": {"HSE06": 5.45, "DD-r²SCAN": 5.85, "HISS": 6.21, "r²SCAN": 4.59}, "distance_between_the_minima_u½Å": {"HSE06": 2.33, "DD-r²SCAN": 2.36, "HISS": 2.38, "r²SCAN": 2.15}, "longest_move_of_an_atom_Å": {"HSE06": 0.12, "DD-r²SCAN": 0.13, "HISS": 0.13, "r²SCAN": 0.11}, "part_of_each_relaxation_energy_from_ions_beyond_the_cell_eV": 0.29, "states": [{"charge": -2, "net_spin_μB": 0, "structure_in_HSE06": "One Sr lies on a 7-fold site of Hf, with 7 O at 2.34 to 2.95 Å. A 3-fold site of O is empty, 1.81 Å from the Sr.", "relaxation_energy_eV": {"HSE06": 0.82, "DD-r²SCAN": 0.86, "HISS": 0.91, "r²SCAN": 0.73}, "phonon_energy_meV": {"HSE06": 29, "DD-r²SCAN": 29, "HISS": 30, "r²SCAN": 28}, "Huang_Rhys_factor": {"HSE06": 22.0, "DD-r²SCAN": 23.0, "HISS": 24.0, "r²SCAN": 19.0}}, {"charge": -3, "net_spin_μB": 1, "structure_in_HSE06": "One Sr lies on a 7-fold site of Hf, with 7 O at 2.34 to 3.00 Å. A 3-fold site of O is empty, 1.79 Å from the Sr.", "relaxation_is_a_rough_one_from_an_extended_curve_in": "HSE06 and r²SCAN", "relaxation_energy_eV": {"HSE06": 0.69, "DD-r²SCAN": 0.72, "HISS": 0.75, "r²SCAN": 0.61}, "phonon_energy_meV": {"HSE06": 26, "DD-r²SCAN": 28, "HISS": 28, "r²SCAN": 25}, "Huang_Rhys_factor": {"HSE06": 19.0, "DD-r²SCAN": 19.0, "HISS": 20.0, "r²SCAN": 17.0}}], "electron_capture": {"reaction": "Sr_Hf–v_O(-2) + e⁻ → Sr_Hf–v_O(-3)", "centre": "repulsive", "energy_released_eV": {"HSE06": 0.17, "DD-r²SCAN": 0.48, "HISS": 0.28, "r²SCAN": -0.12}, "barrier_on_the_curves_eV": {"DD-r²SCAN": 0.02, "HISS": 0.09}, "Marcus's_barrier_eV": {"HSE06": 0.11, "DD-r²SCAN": 0.03, "HISS": 0.09, "r²SCAN": 0.23}, "absorbed_light_that_frees_the_carrier_eV": {"HSE06": 0.99, "DD-r²SCAN": 1.34, "HISS": 1.19, "r²SCAN": 0.6}, "direct_multiphonon_cross_section_at_300_K_cm²": {"HSE06": 1.9e-21, "DD-r²SCAN": 6.4e-20, "HISS": 5.1e-21, "r²SCAN": 7.3e-24}, "its_range_among_the_hybrids_in_decades": 1.5, "in_HSE06": {"coupling_eV_per_u½Å": 0.0044, "coupling_taken_at": "Sr_Hf–v_O(-3)", "Sommerfeld_factor_at_300_K": 0.0004, "coefficient_at_300_K_cm³_per_s": 1.7e-14, "cross_section_cm²": {"150 K": 3.9e-23, "450 K": 1.3e-20}, "its_activation_energy_near_300_K_eV": 0.13}}, "hole_capture": {"reaction": "Sr_Hf–v_O(-3) + h⁺ → Sr_Hf–v_O(-2)", "centre": "attractive", "energy_released_eV": {"HSE06": 5.45, "DD-r²SCAN": 5.85, "HISS": 6.21, "r²SCAN": 4.59}, "barrier_on_the_curves_eV": {"HSE06": "over 2.5", "DD-r²SCAN": "over 2.5", "HISS": "over 2.5", "r²SCAN": "over 2.5"}, "Marcus's_barrier_eV": {"HSE06": "over 2.5", "DD-r²SCAN": "over 2.5", "HISS": "over 2.5", "r²SCAN": "over 2.5"}, "emitted_light_eV": {"HSE06": 4.63, "DD-r²SCAN": 4.99, "HISS": 5.31, "r²SCAN": 3.86}, "its_width_at_0_K_eV": {"HSE06": 0.47, "DD-r²SCAN": 0.48, "HISS": 0.49, "r²SCAN": 0.46}, "doubts_on_the_cross_section": "In HSE06 the capture releases over three times its relaxation energy, where one vibration gives far too little, and other routes usually take over. An attractive centre often captures much faster through its hydrogen-like states.", "direct_multiphonon_cross_section_at_300_K_cm²": {"HSE06": "under 1e-24", "DD-r²SCAN": "under 1e-24", "HISS": "under 1e-24", "r²SCAN": "under 1e-24"}, "in_HSE06": {"coupling_eV_per_u½Å": 0.007, "coupling_taken_at": "Sr_Hf–v_O(-3)", "Sommerfeld_factor_at_300_K": 27.0}}, "agreement_between_methods": {"the_level_lies": {"in the gap's upper half": "HSE06, DD-r²SCAN and HISS", "outside the gap": "r²SCAN"}, "the_lower_barrier_on_the_curves_is": {"the electron's": "HSE06, DD-r²SCAN, HISS and r²SCAN"}, "the_electron's_capture_is": {"not inverted": "HSE06, DD-r²SCAN, HISS and r²SCAN"}, "the_hole's_capture_is": {"inverted": "HSE06, DD-r²SCAN, HISS and r²SCAN"}, "range_of_λ_among_the_hybrids_as_percent_of_its_mean": 10}, "atoms_in_HSE06": {"orbital_that_takes_the_carrier": "By Löwdin's projections at x = 0.5 and one k-point, which can make like atoms differ, it has 23% on Zr3 (mostly d), 18% on Hf1 (mostly d), 10% on Zr2 (mostly d) and 9% on Zr1 (mostly d), and 7% on the half of the atoms that is furthest from the defect.", "bonds_and_near_distances_that_change_most_Å_from_-2_to_-3": ["Hf1–Zr3 3.44 → 3.33", "O14–Zr1 2.359 → 2.451", "Zr5–O11 2.237 → 2.147", "Zr2–O16 2.158 → 2.244", "Hf1–Sr1 3.558 → 3.483", "Zr2–O13 2.291 → 2.362", "O12–Hf1 2.238 → 2.308", "Zr1–Hf1 3.387 → 3.322", "Zr3–O15 2.166 → 2.221", "Zr1–Sr1 3.576 → 3.536"], "shortest_distances_between_a_vacancy's_neighbours_Å": ["Zr–Hf 3.39 → 3.32 (3.43 in the perfect crystal)", "Hf–Sr 3.56 → 3.48 (3.77 in the perfect crystal)", "Zr–Sr 3.58 → 3.54 (3.72 in the perfect crystal)"], "columns": "atom | place at x = 0, in Å from the defect's middle | move to x = 1, in Å | moments at x = 0 and 1, in μB | Bader charges likewise", "nearest_atoms": ["Sr1 | 0.36 -0.75 0.35 | 0.00 0.02 0.01 | 0.00 0.06 | 1.52 1.50", "Zr1 | 0.14 1.76 -2.18 | -0.06 -0.04 0.01 | 0.00 0.03 | 2.08 1.98", "Hf1 | -2.12 1.80 0.34 | 0.07 -0.01 0.03 | 0.00 0.19 | 2.33 2.21", "O1 | -1.00 -2.05 1.73 | -0.01 0.00 0.00 | 0.00 0.00 | -1.37 -1.37", "O2 | 2.38 0.19 -0.50 | 0.01 -0.01 0.01 | 0.00 0.00 | -1.37 -1.37", "O3 | 1.11 0.11 2.48 | 0.00 -0.02 0.02 | 0.00 0.01 | -1.34 -1.35", "O4 | -1.20 -2.09 -0.98 | 0.00 -0.02 0.02 | 0.00 0.01 | -1.38 -1.38", "O5 | 1.69 -2.42 -0.98 | 0.00 0.01 0.00 | 0.00 0.00 | -1.39 -1.39", "O6 | 1.81 -2.35 1.71 | 0.00 -0.01 -0.01 | 0.00 0.00 | -1.37 -1.37", "O7 | -1.09 3.15 -0.93 | 0.02 0.00 0.00 | 0.00 0.01 | -1.42 -1.43", "O8 | -2.95 0.07 -0.34 | -0.04 -0.01 0.06 | 0.00 0.01 | -1.41 -1.41", "O9 | -1.53 0.71 2.08 | -0.05 0.01 0.05 | 0.00 0.02 | -1.40 -1.41", "O10 | -1.60 0.78 -2.93 | 0.00 -0.01 -0.12 | 0.00 0.03 | -1.39 -1.40", "O11 | -0.89 3.16 1.63 | -0.06 0.10 0.03 | 0.00 0.04 | -1.41 -1.43", "Zr2 | -2.43 -0.92 -2.16 | 0.04 0.07 0.08 | 0.00 0.10 | 2.69 2.60", "Zr3 | 0.17 1.77 2.92 | -0.01 0.01 -0.06 | 0.00 0.23 | 2.69 2.53", "Zr4 | -2.44 -0.96 2.89 | -0.02 -0.01 0.01 | 0.00 0.03 | 2.73 2.71", "O12 | -3.71 2.77 -0.90 | 0.01 0.00 -0.01 | 0.00 0.00 | -1.39 -1.39", "O13 | -0.84 -1.93 -3.46 | 0.02 -0.01 0.01 | 0.00 0.00 | -1.39 -1.39", "O14 | 1.82 2.79 -3.49 | 0.01 0.02 -0.03 | 0.00 0.00 | -1.39 -1.39", "O15 | -0.38 0.78 4.76 | -0.01 -0.01 0.00 | 0.00 0.00 | -1.38 -1.38", "Zr5 | -2.45 4.13 2.90 | -0.01 0.00 0.00 | 0.00 0.02 | 2.73 2.72", "O16 | -3.47 -2.30 -3.44 | 0.01 0.02 0.01 | 0.00 0.00 | -1.39 -1.40"]}, "curves_in_HSE06": {"columns": "x | Q in u½Å | the cell's energy in eV above its own minimum, of Sr_Hf–v_O(-2) | of Sr_Hf–v_O(-3). Brackets mark a point that the curve leaves out, as one charge's electrons are changing their state there or before it, and a dash one that wasn't obtained.", "points": ["-2.22 | -5.18 | 2.594 | –", "-1.63 | -3.79 | 1.398 | –", "-1.07 | -2.48 | 0.599 | –", "-0.51 | -1.19 | 0.139 | (0.562)", "0.00 | 0.00 | 0.000 | (0.375)", "0.25 | 0.58 | 0.033 | 0.228", "0.50 | 1.16 | 0.133 | 0.106", "0.75 | 1.75 | 0.300 | 0.028", "1.00 | 2.33 | 0.536 | 0.000", "1.57 | 3.65 | 1.329 | 0.156", "2.10 | 4.90 | 2.418 | 0.616", "2.64 | 6.15 | 3.846 | 1.413", "3.19 | 7.43 | 5.682 | 2.611"]}, "host_crystal": {"primitive_cell_Å": ["0.0000 5.0511 0.0000", "-0.0077 0.0000 5.0781", "5.2654 0.0000 -0.0080"], "supercell_matrix": [[-2, 1, -1], [1, -2, -1], [-1, -2, 1]], "nearest_image_Å": 12.5, "means_over_directions_in_r²SCAN": {"optical_permittivity": 4.88, "static_permittivity": 23.6, "mean_longitudinal_optical_phonon_meV": 83}, "masses_of_one_band_and_valley_in_HSE06": {"electron": {"density_of_states": 1.8, "harmonic_mean": 1.8}, "hole": {"density_of_states": 2.5, "harmonic_mean": 1.7}}}, "notes_on_the_results": {"notes_with_values_in_HSE06_unless_they_name_another_method": ["Sr_Hf–v_O(-3) is never the lowest charge (a negative U), by at least 0.07 eV: -2 and -4 are equal at 5.38 eV from the valence band's edge.", "In r²SCAN the level lies outside the gap, so one of the two charges would give up its carrier to a band.", "With no defect, this host traps electrons in HSE06, and this level is little deeper than that, if at all. "]}, "run_times": ["HSE06 relaxation and search for lower electronic states in our DFT code, 3 runs (143 atoms): 31 to 39 s each on one H100.", "HSE06 in our DFT code: both charges' relaxations, the points of both curves, and the searches for lower electronic states (143 atoms): 227 s on one H100.", "HSE06 relaxation of the perfect supercell, and band edges in the primitive cell, in our DFT code (144 atoms): 24 s on one H200.", "HSE06 electron–phonon couplings with the band edges in our DFT code (143 atoms): 171 s on one H100.", "DD-r²SCAN in our DFT code: both charges' relaxations, the points of both curves, and the searches for lower electronic states (143 atoms): 360 s on one H100.", "DD-r²SCAN relaxation of the perfect supercell, and band edges in the primitive cell, in our DFT code (144 atoms): 24 s on one H200.", "HISS in our DFT code: both charges' relaxations, the points of both curves, and the searches for lower electronic states (143 atoms): 281 s on one H100.", "HISS relaxation of the perfect supercell, and band edges in the primitive cell, in our DFT code (144 atoms): 34 s on one H200.", "r²SCAN in our DFT code: both charges' relaxations, the points of both curves, and the searches for lower electronic states (143 atoms): 1,567 s on 32 vCPUs (AMD EPYC 9755).", "r²SCAN relaxation of the perfect supercell, and band edges in the primitive cell, in our DFT code (144 atoms): 17 s on 32 vCPUs (AMD EPYC)."]}